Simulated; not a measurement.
{"formula": "BaAsO3", "space_group": "P1", "property": "orbital make-up of the electronic states", "method": {"name": "r²SCAN, with Löwdin's projections of the states", "program": "our DFT code", "known_error": "In our tests on 61 crystals, our DFT code and VASP agreed within 0.05 eV on a centre and 1 point on a share nine times in ten, but another choice of orbitals often changes a share by 10 to 60% of itself, and typically moves a centre by 0.1 eV, or by 0.3 for an early metal's d and 0.7 for a metal's p."}, "notes": ["Our DFT code projects the states on free atoms' orbitals, made orthogonal by Löwdin's method, and our own script averages over energy, so counts and shares are approximate.", "A shell's centre is the mean energy of the middle 80% of its filled states, over all its element's atoms, and its marks are the means around their 10% and 90% points. Its count includes its share of the bonds, so a formally empty shell has one too.", "What a shell has below the lowest energy that is counted, as in the 2s bands of N, O and F, is left out, so its count can be short.", "Energies are from the valence-band top, and states are counted down to −12 eV, or −17 for Ba 5p and As 4s. A shell may have gaps between its marks, so its centre is a mean and needn't be a level. Weight in a distant band can pull a mark far out, and the centre too.", "The shares of the highest filled and the lowest empty state are means over any states that are degenerate with them. Those within 0.3 eV can differ, since a flatter band nearby can outweigh that state.", "The rest of the states lies in shells that aren't named, such as most elements' outer s, or in no orbital, as between the atoms. Most metals' empty p shells aren't projected on, so their neighbours' counts and shares take in part of that weight.", "The empty d shell of Ba is projected on for the shares, and not for the counts.", "The d shell of Ba is wide enough to take in part of the neighbours' states, so its weight in the filled states can be too high.", "These states are calculated without spin–orbit coupling, which would split Ba 5p.", "The remaining notes are on the crystal's structure and ground state.", "The gap in r²SCAN is typically 20 to 30% too narrow, by our tests."], "caution": "The crystal's structure or ground state is in some doubt; see the notes after the results.", "values": {"filled_shells": {"Ba 5p": {"electrons_per_atom": 5.9, "centre_eV": -10.83, "lower_mark_eV": -11.1, "upper_mark_eV": -9.8}, "As 4s": {"electrons_per_atom": 0.9, "centre_eV": -7.36, "lower_mark_eV": -9.6, "upper_mark_eV": -0.7}, "As 4p": {"electrons_per_atom": 1.5, "centre_eV": -3.93, "lower_mark_eV": -6.1, "upper_mark_eV": -0.9}, "O 2p": {"electrons_per_atom": 5.1, "centre_eV": -2.41, "lower_mark_eV": -6.0, "upper_mark_eV": -0.8}}, "shares_within_0.3_eV_of_the_valence_band_top_percent": {"O 2p": 64, "As 4p": 16, "As 4s": 11, "Ba 5d": 3, "the rest": 5}, "shares_within_0.3_eV_of_the_conduction_band_bottom_percent": {"As 4p": 38, "Ba 5d": 19, "O 2p": 18, "As 4s": 2, "the rest": 23}, "shares_of_the_highest_filled_state_percent": {"O 2p": 65, "As 4p": 17, "As 4s": 12, "Ba 5d": 3, "the rest": 3}, "shares_of_the_lowest_empty_state_percent": {"As 4p": 33, "O 2p": 17, "Ba 5d": 12, "As 4s": 2, "the rest": 35}}, "structure": {"cell": {"a": 5, "b": 5.598, "c": 7.344, "alpha": 107.99, "beta": 108.16, "gamma": 89.46}, "sites": [["Ba", "1a", 0, 0, 0], ["Ba", "1a", 0.2046, 0.6677, 0.465], ["As", "1a", 0.5173, 0.4903, -0.0176], ["As", "1a", 0.6367, 0.1814, 0.5643], ["O", "1a", 0.2998, 0.0994, 0.3915], ["O", "1a", 0.3439, 0.6889, 0.8653], ["O", "1a", 0.3907, 0.4021, 0.1387], ["O", "1a", 0.5147, 0.2047, 0.7962], ["O", "1a", 0.7669, 0.8968, 0.5734], ["O", "1a", 0.8583, 0.6039, 0.0954]], "relaxed_in": "r²SCAN", "starting_structure": "a calculated one from the Open Quantum Materials Database"}, "ground_state": {"method": "r²SCAN", "program": "our DFT code", "energy_above_hull_meV_per_atom": 81, "magnetic_order": "none"}, "notes_on_the_results": {"notes": ["The highest energy at which Ba 5p holds most of the states is −10.61 eV, and the next band begins 1.40 eV above that.", "The remaining notes are on the crystal's structure and ground state.", "The crystal's relaxation moved far from the starting structure."]}, "run_times": {"this_property": ["Our DFT code, r²SCAN single point with density of states, 2 runs (10 atoms, 120 k-points, 1,188-point k-mesh for the density of states): 47 to 60 s each on 16 vCPUs (AMD EPYC).", "Of these, the runs added for the analysis of the shells (methods run: r²SCAN) used 13 vCPU-minutes.", "Of these, the runs added for the analysis of the band edges (methods run: r²SCAN) used 16 vCPU-minutes.", "A calculation may also rest on runs that weren't added for it."]}}